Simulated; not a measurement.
{"formula": "Ba3W2O9", "space_group": "R-3m", "property": "vacancy", "of": {"defect": "O vacancy", "site": ["O", "9e", 0.5, 0, 0], "charge": 0}, "method": {"name": "r²SCAN supercell, relaxed in a fixed cell", "program": "dft", "known_error": "In 25 pure metals the vacancy's energy was 0.3 eV from the measured one on average and up to 1.1 eV off, and O's in twelve oxides 0.8 eV and up to 1.9; no alloy or metallic compound was checked, and of magnetic compounds only two oxides, whose O vacancies were 0.3 and 0.9 eV too high."}, "notes": ["It is in a supercell of 84 atoms that repeats every 11.2 Å.", "In the compound the chemical potential of O is at most its element's, and wherever it is lower, the vacancy costs less by as much.", "Only the neutral defect was calculated, though in a crystal with a gap a charged one may cost less.", "An element's sites are numbered in the order in which the structure lists them.", "The values leave out spin–orbit coupling.", "The remaining notes are on the crystal's structure and ground state.", "In a wide-gap oxide of Ti, V, Nb, Ta, Mo or W, the gap in r²SCAN is typically 0 to 15% below the measured edge of absorption, by our tests."], "structure": {"cell": {"a": 5.742, "c": 20.9}, "sites": [["Ba", "3a", 0, 0, 0], ["Ba", "6c", 0, 0, 0.2122], ["W", "6c", 0, 0, 0.3944], ["O", "9e", 0.5, 0, 0], ["O", "18h", 0.1584, 0.8416, 0.5624]], "relaxed_in": "r²SCAN", "starting_structure": "a calculated one from the Open Quantum Materials Database"}, "values": {"formation_energy_with_its_atom_put_in_its_element_eV": 5.67, "the_same_with_no_atom_moved_eV": 6.07, "element_as": "O₂ molecules", "change_of_net_moment_muB": 0.0}, "ground_state": {"method": "r²SCAN", "program": "dft", "energy_above_hull_meV_per_atom": 0, "magnetic_order": "none"}, "notes_on_the_results": {"notes": ["Of the sites that DFT relaxed, the cheapest is O1.", "Relaxing moves the nearest atoms: 2 W by 0.08 Å outwards.", "The crystal's gap in r²SCAN is 3.16 eV, and the vacancy leaves 2.0 electrons in it, about 2.7 eV above the valence band.", "A learned potential (PET-OMat) gave DFT its first guesses, and found no other low minimum by pushing the atoms around this vacancy. Also relaxed: O2, 0.01 eV higher (its largest move is O's 0.34 Å and its highest filled level lies about 2.7 eV above the valence band)."]}, "run_times": {"this_property": ["The learned potential PET-OMat, relaxations of a supercell with a vacancy (83 atoms, 2 defect positions): 91 s on 16 vCPUs (AMD EPYC).", "r²SCAN relaxation in a fixed cell, 4 runs (8 k-points): from 36 s (84 atoms, 6 steps) to 81 s (83 atoms, 9 steps) on 16 vCPUs (AMD EPYC), summing to 4.2 min.", "r²SCAN single point, 10 runs (83 atoms): from 18 s (8 k-points) to 71 s (8 k-points, spin-polarised) on 16 vCPUs (AMD EPYC), summing to 7.7 min.", "r²SCAN single point, 2 runs (14 atoms): 13 s (48 k-points) and 14 s (108 k-points) on 4 vCPUs (AMD EPYC).", "Together these used 3.6 vCPU-hours.", "Its runs, timed or not, include those on the perfect crystal, but not any shared ones behind its element's energy."]}}